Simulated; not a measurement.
{"formula": "SrP3", "space_group": "C2/m", "property": "electric field gradients and quadrupole couplings", "method": {"name": "r²SCAN", "program": "dft", "known_error": "In our tests on 74 crystals, 83 quadrupole couplings of various elements lay typically 10% from the measured ones, and within 25% four times in five, though small ones can be far off."}, "notes": ["The gradients are for atoms at rest. Vzz is the tensor's principal value of largest size. A coupling is the size of eQVzz/h, for the isotope's tabulated quadrupole moment Q (Stone, IAEA, INDC(NDS)-0833, 2021). A site's number counts its element's sites in the structure's order."], "caution": "Some of these results are doubtful; see the notes after them.", "structure": {"cell": {"a": 11.534, "b": 7.44, "c": 8.614, "beta": 103.79}, "sites": [["Sr", "4i", 0.0427, 0, 0.24], ["Sr", "4i", 0.2933, 0, 0.7236], ["P", "4i", 0.3277, 0, 0.3398], ["P", "4i", 0.4154, 0, 0.134], ["P", "8j", 0.0975, 0.2628, 0.5233], ["P", "8j", 0.1513, 0.2474, 0.9867]], "relaxed_in": "r²SCAN", "starting_structure": "a calculated one from the Materials Project"}, "values": {"sites": {"Sr1": {"Vzz_1e21_V_per_m2": -3.44, "asymmetry": 0.87, "Vzz_axis": "at 62° to its shortest bond (to P)", "isotope": "87Sr", "quadrupole_coupling_size_MHz": 25.4, "highest_NQR_line_MHz": 3.96}, "Sr2": {"Vzz_1e21_V_per_m2": 2.57, "asymmetry": 0.59, "Vzz_axis": "at 67° to its shortest bond (to P)", "isotope": "87Sr", "quadrupole_coupling_size_MHz": 19.0, "highest_NQR_line_MHz": 3.07}, "P1": {"Vzz_1e21_V_per_m2": -8.82, "asymmetry": 0.2}, "P2": {"Vzz_1e21_V_per_m2": -9.12, "asymmetry": 0.11}, "P3": {"Vzz_1e21_V_per_m2": -9.99, "asymmetry": 0.77}, "P4": {"Vzz_1e21_V_per_m2": -11.6, "asymmetry": 0.74}}}, "ground_state": {"method": "r²SCAN", "program": "dft", "energy_above_hull_meV_per_atom": 0, "magnetic_order": "none"}, "notes_on_the_results": {"notes": ["Where the asymmetry is near 1, Vzz's sign and axis say little.", "The remaining notes are on the crystal's structure and ground state.", "At its size, the gap in r²SCAN is typically 20 to 40% too narrow, by our tests, and can be under half the real one."]}, "run_times": {"this_property": ["r²SCAN single point with electric field gradients (16 atoms, 128 k-points): 5 s on 16 vCPUs (AMD EPYC)."]}}